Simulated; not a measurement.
{"formula": "NiPdCuZn", "space_group": "F-43m", "property": "relaxed structure and formation energy", "method": {"name": "r²SCAN", "program": "dft", "known_error": "On alloys and other crystals with few anions or none in our tests, it missed measured formation enthalpies by 0.05 eV per atom and volumes by 1.5% on average. Its competing phases and elements may have used any of our builds. Put on one zero, their energies agreed within 0.13 meV per atom in nine of ten, but about one magnetic run in fifty ended in another state."}, "notes": ["The hull is built from a list of measured and predicted phases of these elements, in the same method. Most of those were relaxed by a learned potential and then loosely by DFT, which in a few left the potential's cell as it was.", "In our tests the cohesive energies of 22 transition metals missed by 0.4 eV per atom on average, and a compound carries its elements' errors in proportion.", "The states at the Fermi level are averaged over about 0.1 eV.", "Our list of phases has no other structure of this formula, so none was compared."], "values": {"formation_energy_eV_per_atom": -0.217, "energy_above_hull_meV_per_atom": 81, "cohesive_energy_eV_per_atom": 3.75, "band_gap_eV": 0.0, "states_at_fermi_level_per_eV_per_atom": 0.2, "unenhanced_sommerfeld_coefficient_mJ_per_K2_per_mol_of_atoms": 0.47, "density_g_per_cm3": 9.82, "volume_Å3_per_atom": 12.43, "magnetic_order": "none", "dimensions_of_bonding": 3, "is_polar": false, "nearest_neighbours_Å": {"Ni–Cu": 2.53, "Ni–Zn": 2.53, "Pd–Cu": 2.53}, "neighbours": {"Ni": "4 Cu at 2.53 Å, 4 Zn at 2.53 Å and 6 Pd at 2.92 Å", "Pd": "4 Cu at 2.53 Å, 4 Zn at 2.53 Å and 6 Ni at 2.92 Å", "Cu": "4 Pd at 2.53 Å, 4 Ni at 2.53 Å and 6 Zn at 2.92 Å", "Zn": "4 Ni at 2.53 Å, 4 Pd at 2.53 Å and 6 Cu at 2.92 Å"}, "lowest_mixture_of_other_formulas": [{"formula": "PdZn", "space_group": "P4/mmm", "share_of_atoms": 0.5, "formation_energy_eV_per_atom": -0.596, "structure_is_from": "the Materials Project"}, {"formula": "Cu", "share_of_atoms": 0.25}, {"formula": "Ni", "share_of_atoms": 0.25}], "energy_above_that_mixture_meV_per_atom": 81}, "structure": {"cell": {"a": 5.838}, "sites": [["Ni", "4a", 0, 0, 0], ["Pd", "4b", 0.5, 0.5, 0.5], ["Cu", "4c", 0.25, 0.25, 0.25], ["Zn", "4d", 0.75, 0.75, 0.75]], "relaxed_in": "r²SCAN", "before_relaxation": {"source": "a calculated one from the Alexandria database", "space_group": "I-4m2", "cell": {"a": 3.884, "c": 6.879}, "sites": [["Ni", "2a", 0, 0, 0], ["Pd", "2b", 0, 0, 0.5], ["Cu", "2c", 0, 0.5, 0.25], ["Zn", "2d", 0, 0.5, 0.75]]}}, "notes_on_the_results": {"notes": ["DFT reaches this structure both by itself and after a learned potential has taken the relaxation's first steps. No distortion of lower symmetry was looked for, except any that an order of spins or orbitals brings, so the crystal may be unstable against one.", "The crystal's relaxation began in space group I-4m2 with 4 atoms in the primitive cell, and ended within 0.03 Å of the higher symmetry of space group F-43m.", "The formation energy is relative to ferromagnetic fcc Ni, fcc Pd (ferromagnetic in r²SCAN, unlike the real metal; the moments lower that metal by about 10 meV per Pd atom), fcc Cu and hcp Zn.", "No lower state came from starting with parallel or opposed spins."]}, "run_times": {"relaxation_and_ground_state": ["The learned potential PET-OMat, first guess at the structure, which DFT may not use (4 atoms): 10 s on 4 vCPUs (Intel Xeon).", "r²SCAN single point, 9 runs: from 5 s (4 atoms, 9×9×9 k-mesh, light settings) to 23 s (8 atoms, 432 k-points, spin-polarised, light settings) on 4 vCPUs (AMD EPYC), summing to 94 s.", "r²SCAN relaxation, 6 runs (4 atoms): from 14 s (16×16×16 k-mesh, 2 steps) to 33 s (800 k-points, 11 steps) on 4 vCPUs (AMD EPYC), summing to 1.8 min.", "r²SCAN single point with band energies (4 atoms, 1,024 k-points, bands at 145 k-points): 10 s on 4 vCPUs (AMD EPYC).", "Together these used 15 vCPU-minutes."]}}